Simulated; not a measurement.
{"formula": "Ba3SrIr2O9", "space_group": "P-3m1", "property": "plasma frequency and Fermi velocity", "method": {"name": "r²SCAN", "program": "The DFT code and BoltzTraP2 26.3.1", "known_error": "In our tests on 28 metals, its plasma frequencies missed the measured ones by 13% in the median and were mostly too high, most of all in the magnets Fe and FeSn, at 1.7 and 2.6 times the measured."}, "notes": ["BoltzTraP2 interpolated the bands from 724 irreducible k-points. The sums over the Fermi surface are at 300 K, without spin–orbit coupling. The plasma frequency is Drude's, unscreened. All electrons are taken to have one mean free path λ, which isn't calculated. Correlations that make electrons heavier are left out.", "These are the figures of the magnetic order that is given, and can change much with that order.", "The remaining notes are on the crystal's structure and ground state.", "Without a U, r²SCAN can turn an insulating oxide or halide with moments into a metal.", "The magnetic orders were compared without spin–orbit coupling, which is strong on Ir, and can change which is lowest.", "r²SCAN can give a metal moments that are too large, or that the real one lacks, and can choose the wrong order."], "caution": "The crystal's structure or ground state is in some doubt; see the notes after the results.", "structure": {"cell": {"a": 5.889, "c": 7.355}, "sites": [["Ba", "1a", 0, 0, 0], ["Ba", "2d", "1/3", "2/3", 0.3233], ["Sr", "1b", 0, 0, 0.5], ["Ir", "2d", "1/3", "2/3", 0.8472], ["O", "3e", 0.5, 0, 0], ["O", "6i", 0.1813, 0.8187, 0.6962]], "relaxed_in": "r²SCAN", "starting_structure": "a calculated one from the Alexandria database"}, "values": {"plasma_frequency_eV": 1.83, "rms_fermi_velocity_1e5_m_per_s": 3.43, "resistivity_times_mean_free_path_1e-16_ohm_m2": 50.5, "lowest_plasma_frequency_eV": 0.82, "highest_plasma_frequency_eV": 2.17, "resistivity_times_mean_free_path_along_best_axis_1e-16_ohm_m2": 36.2, "resistivity_times_mean_free_path_along_worst_axis_1e-16_ohm_m2": 246, "spin_polarisation_of_current_percent": -100}, "ground_state": {"method": "r²SCAN", "program": "dft", "energy_above_hull_meV_per_atom": 9, "magnetic_order": "ferromagnetic", "kind_of_order_is_decided_in_this_method": false}, "notes_on_the_results": {"notes": ["The plasma frequency is 2.17 eV in the ab plane and 0.82 along c, with a root mean square of 1.83.", "The resistivity times λ is 36.2 × 10⁻¹⁶ Ω m² in the ab plane and 246 along c, with a harmonic mean of 50.5.", "The mean plasma frequency is 0.00 eV for the majority spin and 1.83 eV for the minority spin, which add in squares. In these sums the two spins have 0.00 and 0.16 states per eV and atom. With one relaxation time, the current's spin polarisation is 100%, in favour of the minority spin.", "The remaining notes are on the crystal's structure and ground state.", "The magnetic order is undecided, since the lowest states are too close to rank with confidence.", "The Ir ions lie on a symmetry axis and, by a rough count from the net moment, may have their d level partly filled, and no run started from a Jahn–Teller distortion that alternates from ion to ion. So r²SCAN could have missed a gap that needs such a distortion, or an order of the orbitals or charges.", "Spin–orbit coupling takes the ground state's density of states at the Fermi level from 0.16 to 0.20 per eV per atom.", "By the formula's charges, its Ir has four 5d electrons, and in an octahedron spin–orbit coupling usually leaves such an ion with no moment (J = 0). So the real crystal may well have no moments on Ir, and no order of them. In our tests K₂OsBr₆ and Ba₂YIrO₆ kept their moments even with the coupling, though both are really non-magnetic (Warzanowski et al., doi:10.1103/PhysRevB.108.125120, 2023; and Hammerath et al., arXiv:1707.06027, 2017)."]}, "run_times": {"this_property": ["r²SCAN single point with band energies, 8 runs (15 atoms, 576 k-points, spin-polarised): from 17 s (bands at 101 k-points) to 68 s (bands at 320 k-points) on 16 vCPUs, summing to 4.1 min.", "BoltzTraP2, band interpolation and Boltzmann transport, 4 runs (15 atoms, 9 bands): from 3 s (55 irreducible k-points) to 9 s (724 irreducible k-points) on 4 vCPUs (Intel Xeon), summing to 20 s.", "Together these used 67 vCPU-minutes."]}}